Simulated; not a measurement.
{"molecule": "Zr(SH)4", "what": "The cross section and rate for the ionisation of tetrakis(sulfanyl)zirconium by electrons, with its polarisability, in the gas", "formula": "H4S4Zr", "ligands": {"SH": "sulfanyl"}, "about": "Each species is calculated as one molecule in vacuum, in its lowest form found. Molecules are chosen to fill series, and some have never been made.", "series": ["The ions of M(SH)4, in the gas", "The ions of ZrX4, in the gas", "The ions of ZrH₄₋ₙ(SH)ₙ, in the gas", "The ions of Zr(SH)ₙ, in the gas"], "method": {"structure": "The lowest form found of the neutral, a singlet, from starts that the learned potential OrbMol-v2 proposed. It was relaxed in ωB97X-D3(BJ), in PySCF.", "cross_section": "The binary-encounter-Bethe (BEB) model of Kim and Rudd (Phys. Rev. A 50, 3954), a formula with no fitted constant, on the binding and kinetic energies of Hartree–Fock orbitals from PySCF 2.15.1. Those are in def2-TZVP. The level with the largest share (96%) of the orbital that ωB97X-D3(BJ)'s ion lacks is moved to ωB97M-V's vertical ionisation energy, as is any that lies above that, and the others keep Hartree–Fock's energies, which are often too deep. The rates depend strongly on those levels, so they're rougher than the peak. It's the total over all the ions that a collision gives, but leaves out excitation followed by autoionisation. Orbitals of like energies are listed together. Atoms beyond Ne have that basis uncontracted, and SBKJC core potentials, after Huo and Kim (Chem. Phys. Lett. 319, 576). Ionisation from those cores is left out.", "on_G₀W₀'s_levels": "The same sum, on ωB97X-D3(BJ)'s orbitals in that basis, with their binding energies from PySCF's G₀W₀ (density-fitted, by analytic continuation), and with no level moved. Each estimates a band of the photoelectron spectrum, without spin–orbit coupling, though beyond about 20 eV a real band often breaks up into satellites. Levels that DFT puts deeper than 40 eV only keep DFT's energies, and are marked so. A level's make-up is Löwdin's, in the free atoms' orbitals.", "dipole_and_polarisability": "ωB97M-V without its VV10 term, in PySCF, with all electrons in x2c-TZVPPall and diffuse functions. The polarisability is the electronic part alone, from the dipole in small static fields."}, "checks_against_measurements": ["On 1 measured peak cross section of a transition metal's compound, BEB on Hartree–Fock's levels is off by 0.30 Å² (2.0%), but that is too few to judge. BEB on G₀W₀'s levels is off by 9.7%.", "The rates, and the cross sections away from the peak, aren't checked.", "On 23 measured first photoelectron bands of transition metals' compounds (mostly closed shells), G₀W₀ is off by a mean of 0.25 eV (2.6%) and at most 0.7 eV, which passes the limit of 5% that was set beforehand. Their deeper levels aren't checked.", "On 16 measured polarisabilities (of hydrides, halides, three metallocenes and OsO4), ωB97M-V is off by a mean of 0.31 Å³ (3.6%), which passes the limit of 6% that was set beforehand, as do its trends. It had no case like this one, so this counts as unchecked."], "vertical_ionisation_energy_eV": {"ωB97M-V": 9.92, "PBE0-D3(BJ)": 9.47, "r²SCAN-D4": 9.23, "B2GP-PLYP-D3(BJ)": 9.72, "CCSD(T)": 9.89}, "Hartree–Fock_orbitals_[binding_eV,kinetic_eV,electrons]": [[10.6, 17.9, 4, "moved to the ionisation energy"], [11.0, 18.0, 2], [11.4, 17.5, 2], [12.0, 22.6, 6], [12.4, 18.6, 2], [15.2, 18.5, 8], [26.0, 13.4, 6], [26.4, 11.9, 2], [43.2, 40.6, 6], [70.6, 27.8, 2]], "BEB_cross_section_Å²": {"10 eV": 0.0276, "12 eV": 1.0, "15 eV": 4.02, "20 eV": 9.09, "30 eV": 15.0, "50 eV": 19.0, "70 eV": 19.4, "100 eV": 18.2, "200 eV": 13.7, "500 eV": 7.75, "1000 eV": 4.62}, "its_peak": {"eV": 63, "Å²": 19.4}, "BEB_rate_coefficient_for_Maxwellian_electrons_m³_per_s": {"kT = 2 eV": {"value": 6.3e-16, "with_the_methods'_highest_and_lowest_ionisation_energies": [6.3e-16, 8.2e-16]}, "kT = 3 eV": {"value": 5.1e-15, "with_the_methods'_highest_and_lowest_ionisation_energies": [5.1e-15, 6.1e-15]}, "kT = 5 eV": {"value": 3.2e-14, "with_the_methods'_highest_and_lowest_ionisation_energies": [3.2e-14, 3.6e-14]}, "kT = 10 eV": {"value": 1.5e-13, "with_the_methods'_highest_and_lowest_ionisation_energies": [1.5e-13, 1.6e-13]}}, "on_G₀W₀'s_levels": {"G₀W₀_levels_[binding_eV,kinetic_eV,electrons,make-up]": [[10.0, 18.3, 4, "96% S 3p"], [10.4, 18.7, 2, "83% S 3p"], [10.7, 18.6, 2, "89% S 3p"], [11.1, 23.1, 6, "76% S 3p"], [11.6, 18.7, 2, "85% S 3p"], [14.2, 18.6, 8, "56% S 3p, 24% H 1s"], [22.0, 13.4, 6, "72% S 3s"], [22.3, 12.0, 2, "68% S 3s"], [37.7, 40.5, 6, "97% Zr 4p"], [62.1, 27.9, 2, "97% Zr 4s", "DFT's"]], "BEB_cross_section_Å²": {"12 eV": 1.54, "15 eV": 5.1, "20 eV": 10.6, "30 eV": 17.2, "50 eV": 21.4, "70 eV": 21.6, "100 eV": 20.2, "200 eV": 15.1, "500 eV": 8.45, "1000 eV": 5.02}, "its_peak": {"eV": 61, "Å²": 21.7}, "BEB_rate_coefficient_for_Maxwellian_electrons_m³_per_s": {"kT = 2 eV": 8e-16, "kT = 3 eV": 6.3e-15, "kT = 5 eV": 3.8e-14, "kT = 10 eV": 1.8e-13}, "agreement": "Its first level, at 10.01 eV, is 1% above ωB97M-V's vertical ionisation energy. Its peak is 12% above that on Hartree–Fock's levels, and its rate at kT = 3 eV is 23% above theirs."}, "in_ωB97M-V": {"dipole_moment_D": 0.02, "mean_polarisability_Å³": 19.7}, "atoms_in_ωB97X-D3(BJ)_Å": "Zr 0.000 0.000 0.000; S -1.655 1.750 0.057; H -0.687 2.595 0.459; S -0.926 -1.922 -1.120; H -1.705 -2.122 -0.040; S 1.953 0.749 -1.197; H 1.136 1.195 -2.170; S 0.622 -0.579 2.255; H 1.265 -1.653 1.758", "run_times": ["ωB97X-D3(BJ) relaxations of a neutral species, with its vibrations, and its single points in four functionals and with spin–orbit coupling, and its ions at that structure, its Hartree–Fock orbitals and its dipole in small fields, in PySCF (9 atoms): 671 s on 8 vCPUs (AMD EPYC).", "ωB97X-D3(BJ) single points of a neutral and its cation, with the neutral's Hartree–Fock orbitals and G0W0 levels, in PySCF (9 atoms): 120 s on 4 vCPUs (AMD EPYC)."]}